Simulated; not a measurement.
{"formula": "Mo3Te2Se4", "space_group": "P3m1", "property": "relaxed structure and formation energy", "method": {"name": "r²SCAN+rVV10", "program": "dft", "known_error": "On layered crystals in our tests, it missed measured formation enthalpies by 0.08 eV per atom and volumes by 1.9% on average. Its competing phases and elements may have used any of our builds. Put on one zero, their energies agreed within 0.13 meV per atom in nine of ten, but about one magnetic run in fifty ended in another state."}, "notes": ["A learned potential took the relaxation's first steps, and DFT finished it. No distortion of lower symmetry was looked for, except any that an order of spins or orbitals brings, so the crystal may be unstable against one.", "The values with spin–orbit coupling rest on a further run, with no atom moved. All the others leave it out.", "The hull is built from a list of measured and predicted phases of these elements, in the same method. Most of those were relaxed by a learned potential and then loosely by DFT, which in a few left the potential's cell as it was.", "In our tests the cohesive energies of 22 transition metals missed by 0.4 eV per atom on average, and a compound carries its elements' errors in proportion.", "A label such as Mo1 counts that element's sites, in the structure's order.", "The formation energy is relative to bcc Mo, trigonal Te and trigonal Se.", "Without spin–orbit coupling, a narrow gap in r²SCAN+rVV10 of a compound of Sb, Te, Hg or Tl can be too wide as well as too narrow."], "caution": "Some of these results are doubtful; see the notes after them.", "values": {"formation_energy_eV_per_atom": -0.567, "energy_above_hull_meV_per_atom": 37, "cohesive_energy_eV_per_atom": 4.33, "band_gap_eV": 0.61, "gap_is_direct": false, "least_direct_gap_eV": 0.66, "density_g_per_cm3": 6.92, "volume_Å3_per_atom": 22.9, "magnetic_order": "none", "formation_energy_with_spin_orbit_eV_per_atom": -0.563, "band_gap_with_spin_orbit_eV": 0.55, "least_direct_gap_with_spin_orbit_eV": 0.55, "dimensions_of_bonding": 2, "is_polar": true, "nearest_neighbours_Å": {"Mo–Se": 2.54, "Mo–Te": 2.69}, "neighbours": {"Mo1": "6 Te at 2.69 Å and 6 Mo at 3.38 Å [MoTe₆ trigonal prism]", "Mo2 and Mo3": "6 Se at 2.54 Å and 6 Mo at 3.38 Å [MoSe₆ trigonal prism]", "Te1 and Te2": "3 Mo at 2.69 Å", "Se1, Se2, Se3 and Se4": "3 Mo at 2.54 Å"}, "lowest_mixture_of_other_formulas": [{"formula": "MoSe2", "space_group": "R3m", "share_of_atoms": 0.667, "formation_energy_eV_per_atom": -0.754, "structure_is_from": "the Materials Project"}, {"formula": "MoTe2", "space_group": "P6_3/mmc", "share_of_atoms": 0.333, "formation_energy_eV_per_atom": -0.306, "structure_is_from": "the Materials Project"}], "energy_above_that_mixture_meV_per_atom": 37}, "structure": {"cell": {"a": 3.378, "c": 20.849}, "sites": [["Mo", "1a", 0, 0, 0], ["Mo", "1a", 0, 0, 0.3601], ["Mo", "1b", "1/3", "2/3", 0.6709], ["Te", "1b", "1/3", "2/3", 0.0891], ["Te", "1b", "1/3", "2/3", 0.9109], ["Se", "1a", 0, 0, 0.5925], ["Se", "1a", 0, 0, 0.7493], ["Se", "1b", "1/3", "2/3", 0.2817], ["Se", "1b", "1/3", "2/3", 0.4384]], "relaxed_in": "r²SCAN+rVV10", "before_relaxation": {"source": "a calculated one from the Alexandria database", "space_group": "P3m1", "cell": {"a": 3.396, "c": 22.378}, "sites": [["Mo", "1a", 0, 0, 0], ["Mo", "1a", 0, 0, 0.3572], ["Mo", "1b", "1/3", "2/3", 0.6724], ["Te", "1b", "1/3", "2/3", 0.0838], ["Te", "1b", "1/3", "2/3", 0.9162], ["Se", "1a", 0, 0, 0.5987], ["Se", "1a", 0, 0, 0.7461], ["Se", "1b", "1/3", "2/3", 0.2836], ["Se", "1b", "1/3", "2/3", 0.4309]]}}, "notes_on_the_results": {"notes": ["With a gap as narrow as this crystal's, r²SCAN+rVV10 can put the wrong valley lowest, as it does in Ge.", "In a separate calculation of its elastic constants at 0 K, a strain lowered the structure's energy, so it came out mechanically unstable. These values are for it undistorted.", "Through its 6 Te, Mo1 shares edges with 6 Mo. Through their 6 Se, Mo2 and Mo3 each share edges with 6 Mo.", "The strongest bonds, judged by their lengths, form layers, and the shortest contact between those is Se–Se at 3.76 Å.", "Another structure of this formula, one from the Materials Project in space group P-6m2, lies 1 meV per atom below the crystal, which counts as a tie, and has nearly the same volume.", "No moments survive from a start with parallel spins.", "The band gap is indirect, from L to K. The least direct gap lies at H."]}, "run_times": {"relaxation_and_ground_state": ["The learned potential PET-MAD, first guess at the structure, which DFT may not use (9 atoms): 11 s on 4 vCPUs (AMD EPYC).", "r²SCAN+rVV10 single point, 3 runs (9 atoms): from 12 s (144 k-points) to 29 s (288 k-points) on 4 vCPUs (AMD EPYC), summing to 54 s.", "r²SCAN+rVV10 relaxation, 3 runs (9 atoms): from 7 s (242 k-points, 2 steps) to 15 s (144 k-points, 7 steps) on 16 vCPUs (AMD EPYC), summing to 30 s.", "r²SCAN+rVV10 single point with band energies (9 atoms, 144 k-points, bands at 102 k-points): 13 s on 16 vCPUs (AMD EPYC).", "r²SCAN+rVV10 single point with band energies (9 atoms, 144 k-points, bands at 25 k-points): 18 s on 4 vCPUs (AMD EPYC).", "r²SCAN+rVV10+SOC single point with band energies (9 atoms, 144 k-points, bands at 12 k-points): 15 s on 16 vCPUs (AMD EPYC).", "Together these used 21 vCPU-minutes."]}}